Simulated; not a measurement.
{"formula": "YFeF6", "space_group": "Fm-3m", "property": "Bader charges", "method": {"name": "r²SCAN+U (U = 2.5 eV on Fe), with Bader's analysis of the density", "program": "our DFT code", "known_error": "In our tests on over 100 crystals, our DFT code's and VASP's mean charges of an element differed by 0.01 e in the median, and by about 0.3 e at most, in perchlorates, where our DFT code's match a calculation with all the electrons."}, "notes": ["A Bader charge is not an oxidation state: in a salt it's usually smaller, and in an alloy it also counts how the atoms share the space.", "Our own script averages the atoms' charges, and gives any maximum of the density on a bond between two like atoms of a non-metal or metalloid to those atoms.", "The remaining notes are on the crystal's structure and ground state.", "In our tests on five chlorides and bromides, the gap in r²SCAN with a U was up to 1.5 eV too narrow. We have tested no fluoride, whose gap may be several eV too narrow.", "r²SCAN+U can choose the wrong magnetic order, or give one to a crystal that really has none."], "values": {"mean_charges_e": {"Y": 2.44, "Fe": 2.2, "F": -0.77}, "mean_basin_volumes_Å3": {"Y": 12.6, "Fe": 7.2, "F": 17.0}}, "structure": {"cell": {"a": 8.215}, "sites": [["Y", "4a", 0, 0, 0], ["Fe", "4b", 0.5, 0.5, 0.5], ["F", "24e", 0.2644, 0, 0]], "relaxed_in": "r²SCAN+U (U = 2.5 eV on Fe)", "starting_structure": "a calculated one from the Alexandria database"}, "ground_state": {"method": "r²SCAN+U", "program": "our DFT code", "energy_above_hull_meV_per_atom": 59, "magnetic_order": "antiferromagnetic"}, "notes_on_the_results": {"notes": ["The basins leave out 12% of the cell, where the density is under 0.001 electrons per bohr³."]}, "run_times": {"this_property": ["Our DFT code, r²SCAN+U single point with Bader charges (16 atoms, 256 k-points, spin-polarised): 21 s on 16 vCPUs (AMD EPYC)."]}}